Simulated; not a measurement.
{"formula": "NbCo5", "space_group": "F-43m", "property": "relaxed structure and formation energy", "method": {"name": "r²SCAN", "program": "dft", "known_error": "On magnetic metals in our tests, it missed measured formation enthalpies by 0.08 eV per atom and volumes by 2% on average. Its competing phases and elements may have used any of our builds. Put on one zero, their energies agreed within 0.13 meV per atom in nine of ten, but about one magnetic run in fifty ended in another state."}, "notes": ["A learned potential took the relaxation's first steps, and DFT finished it. No distortion of lower symmetry was looked for, except any that an order of spins or orbitals brings, so the crystal may be unstable against one.", "The hull is built from a list of measured and predicted phases of these elements, in the same method. Most of those were relaxed by a learned potential and then loosely by DFT, which in a few left the potential's cell as it was.", "In our tests the cohesive energies of 22 transition metals missed by 0.4 eV per atom on average, and a compound carries its elements' errors in proportion.", "The states at the Fermi level are averaged over about 0.1 eV.", "A label such as Co1 counts that element's sites, in the structure's order.", "The formation energy is relative to bcc Nb and ferromagnetic fcc Co (lower in r²SCAN than its usual form).", "Our list of phases has no other structure of this formula, so none was compared.", "r²SCAN puts the magnetic metals Cr, Fe and Co too low in energy beside many of their compounds, so one that has been made can seem unstable, most of all where that element is among its competing phases. In our tests, the formation energies of CoSb, Co₂P, Zr₂Co, HfCo₂, FeGe, FeSi and Cr₃Si lay about 0.1 to 0.2 eV per atom above measured ones, but those of Pt's alloys with Cr or Fe (CrPt₃, FePt, FePt₃ and Fe₃Pt) lay about as far below.", "r²SCAN can give a metal moments that are too large, or that the real one lacks, and can choose the wrong order."], "values": {"formation_energy_eV_per_atom": 0.005, "energy_above_hull_meV_per_atom": 47, "cohesive_energy_eV_per_atom": 5.01, "band_gap_eV": 0.0, "states_at_fermi_level_per_eV_per_atom": 0.93, "unenhanced_sommerfeld_coefficient_mJ_per_K2_per_mol_of_atoms": 2.18, "density_g_per_cm3": 8.94, "volume_Å3_per_atom": 11.99, "magnetic_order": "ferrimagnetic", "kind_of_order_is_decided_in_this_method": true, "net_moment_μB_per_formula_unit": 7.6, "dimensions_of_bonding": 3, "is_polar": false, "nearest_neighbours_Å": {"Co–Co": 2.32, "Nb–Co": 2.74}, "neighbours": {"Nb": "16 Co (12 at 2.74 and 4 at 2.86 Å)", "Co1": "12 Co at 2.74 Å and 4 Nb at 2.86 Å", "Co2": "9 Co (3 at 2.32, 3 at 2.35 and 3 at 2.74 Å) and 3 Nb at 2.74 Å [icosahedron]"}, "lowest_mixture_of_other_formulas": [{"formula": "Co", "share_of_atoms": 0.667}, {"formula": "NbCo", "space_group": "Pm-3m", "share_of_atoms": 0.333, "formation_energy_eV_per_atom": -0.127, "structure_is_from": "the Materials Project"}], "energy_above_that_mixture_meV_per_atom": 47}, "structure": {"cell": {"a": 6.603}, "sites": [["Nb", "4a", 0, 0, 0], ["Co", "4c", 0.25, 0.25, 0.25], ["Co", "16e", 0.6242, 0.6242, 0.6242]], "relaxed_in": "r²SCAN", "before_relaxation": {"source": "a calculated one from the Alexandria database", "space_group": "F-43m", "cell": {"a": 6.616}, "sites": [["Nb", "4a", 0, 0, 0], ["Co", "4c", 0.25, 0.25, 0.25], ["Co", "16e", 0.6241, 0.6241, 0.6241]]}}, "run_times": {"relaxation_and_ground_state": ["The learned potential PET-OMat, first guess at the structure, which DFT may not use (6 atoms): 11 s on 4 vCPUs (AMD EPYC).", "r²SCAN single point, 2 runs (6 atoms, spin-polarised): 13 s (5×5×5 k-mesh) and 31 s (9×9×9 k-mesh, light settings) on 4 vCPUs (Intel Xeon).", "r²SCAN relaxation (6 atoms, 8×8×8 k-mesh, spin-polarised, 5 steps): 13 s on 4 vCPUs (AMD EPYC).", "r²SCAN relaxation, 3 runs (12 atoms, 256 k-points, spin-polarised): from 15 s (6 steps) to 37 s (7 steps) on 16 vCPUs (AMD EPYC), summing to 79 s.", "r²SCAN single point, 8 runs: from 6 s (6 atoms, 9×9×9 k-mesh, light settings) to 79 s (6 atoms, 9×9×9 k-mesh, spin-polarised, light settings) on 4 vCPUs, summing to 4.0 min.", "r²SCAN single point, 6 runs (12 atoms, spin-polarised): from 9 s to 31 s (both of those: 432 k-points, light settings) on 16 vCPUs (AMD EPYC), summing to 97 s.", "r²SCAN single point with band energies (6 atoms, 11×11×11 k-mesh, bands at 108 k-points, spin-polarised): 24 s on 4 vCPUs (AMD EPYC).", "Together these used 69 vCPU-minutes."]}}